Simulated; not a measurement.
{"formula": "CuSb2F8", "space_group": "C2/m", "property": "relaxed structure and formation energy", "method": {"name": "r²SCAN+rVV10", "program": "dft", "known_error": "On crystals of molecules or chains in our tests, it missed measured formation enthalpies by 0.07 eV per atom and volumes by 3% on average; but in 131 F-rich crystals, r²SCAN+rVV10, mostly without a U, made every volume smaller than the measured one, by 6% on average. Its competing phases and elements may have used any of our builds. Put on one zero, their energies agreed within 0.13 meV per atom in nine of ten, but about one magnetic run in fifty ended in another state."}, "notes": ["A learned potential took the relaxation's first steps, and DFT finished it. No distortion of lower symmetry was looked for, except any that an order of spins or orbitals brings, so the crystal may be unstable against one.", "The values with spin–orbit coupling rest on a further run, with no atom moved and the spins started along c. All the others leave it out.", "The hull is built from a list of measured and predicted phases of these elements, in the same method. Most of those were relaxed by a learned potential and then loosely by DFT, which in a few left the potential's cell as it was.", "In our tests the cohesive energies of 22 transition metals missed by 0.4 eV per atom on average, and a compound carries its elements' errors in proportion.", "A label such as F1 counts that element's sites, in the structure's order.", "The formation energy is relative to fcc Cu, rhombohedral Sb and F₂ molecules.", "Our list of phases has no other structure of this formula, so none was compared.", "Its gap is called direct or indirect in the zone of the magnetic cell, which is twice as large as the crystal's primitive cell and folds its bands.", "Without a U, the gap in r²SCAN+rVV10 of a compound with moments on an open d shell can be several times too narrow.", "r²SCAN+rVV10 can choose the wrong magnetic order, or give one to a crystal that really has none."], "structure": {"cell": {"a": 9.626, "b": 7.507, "c": 4.766, "beta": 106.62}, "sites": [["Cu", "2a", 0, 0, 0], ["Sb", "4i", 0.3001, 0, 0.5724], ["F", "4i", 0.1167, 0, 0.7572], ["F", "4i", 0.3889, 0, 0.2414], ["F", "8j", 0.1552, 0.1684, 0.2992]], "relaxed_in": "r²SCAN+rVV10", "before_relaxation": {"source": "a calculated one from the Alexandria database", "space_group": "C2/m", "cell": {"a": 9.665, "b": 7.566, "c": 4.939, "beta": 105.1}, "sites": [["Cu", "2a", 0, 0, 0], ["Sb", "4i", 0.2993, 0, 0.5591], ["F", "4i", 0.1227, 0, 0.767], ["F", "4i", 0.3977, 0, 0.244], ["F", "8j", 0.1561, 0.1705, 0.2993]]}}, "values": {"formation_energy_eV_per_atom": -2.258, "energy_above_hull_meV_per_atom": 73, "cohesive_energy_eV_per_atom": 3.79, "band_gap_eV": 1.56, "gap_is_direct": false, "least_direct_gap_eV": 1.6, "density_g_per_cm3": 4.62, "volume_Å3_per_atom": 15.0, "magnetic_order": "antiferromagnetic", "kind_of_order_is_decided_in_this_method": true, "net_moment_μB_per_formula_unit": 0.0, "formation_energy_with_spin_orbit_eV_per_atom": -2.249, "band_gap_with_spin_orbit_eV": 1.54, "dimensions_of_bonding": 1, "is_polar": false, "nearest_neighbours_Å": {"Cu–F": 1.83, "Sb–F": 2.0}, "neighbours": {"Cu": "6 F (2 at 1.83 and 4 at 2.16 Å, the nearest two 180° apart) [CuF₆ octahedron, uneven bonds, angles 72 to 108°]", "Sb": "6 F (4 at 2.00 to 2.19 and 2 at 2.57 Å) [1 more F at 2.87 Å]", "F1": "1 Cu at 1.83 Å and 1 Sb at 2.19 Å (Cu–F–Sb 165°)", "F2": "1 Sb at 2.00 Å", "F3": "2 Sb at 2.05 and 2.57 Å and 1 Cu at 2.16 Å"}, "shortest_distances_of_other_pairs_Å": {"Cu–Sb": 3.36, "Sb–Sb": 3.89}, "lowest_mixture_of_other_formulas": [{"formula": "SbF3", "space_group": "Ama2", "share_of_atoms": 0.727, "formation_energy_eV_per_atom": -2.51, "structure_is_from": "the Materials Project"}, {"formula": "CuF2", "space_group": "P2_1/c", "share_of_atoms": 0.273, "formation_energy_eV_per_atom": -1.855, "structure_is_from": "the Materials Project"}], "energy_above_that_mixture_meV_per_atom": 73}, "notes_on_the_results": {"notes": ["Through its 6 F, Cu shares edges with 2 Sb, and corners with 6 Sb. Through its 6 F, Sb shares edges with 1 Cu and 2 Sb, and corners with 3 Cu.", "The strongest bonds, judged by their lengths, form chains, and the shortest contact between those is F–F at 2.55 Å."]}, "run_times": {"relaxation_and_ground_state": ["The learned potential PET-MAD, first guess at the structure, which DFT may not use (11 atoms): 12 s on 4 vCPUs (Intel Xeon).", "r²SCAN+rVV10 single point, 4 runs (11 atoms): from 7 s (60 k-points, light settings) to 12 s (64 k-points, spin-polarised, light settings) on 4 vCPUs (AMD EPYC), summing to 42 s.", "r²SCAN+rVV10 single point, 5 runs (22 atoms, spin-polarised, light settings): from 6 s to 9 s (both of those: 32 k-points) on 16 vCPUs (AMD EPYC), summing to 35 s.", "r²SCAN+rVV10 relaxation, 4 runs (spin-polarised): from 12 s (11 atoms, 252 k-points, 2 steps) to 19 s (11 atoms, 256 k-points, 2 steps) on 16 vCPUs (AMD EPYC), summing to 60 s.", "r²SCAN+rVV10 single point with band energies, 3 runs (22 atoms, spin-polarised): from 9 s (18 k-points, bands at 11 k-points) to 37 s (128 k-points, bands at 73 k-points) on 16 vCPUs (AMD EPYC), summing to 73 s.", "r²SCAN+rVV10+SOC single point with band energies (22 atoms, 18 k-points, bands at 11 k-points): 25 s on 16 vCPUs (AMD EPYC).", "Together these used 55 vCPU-minutes."]}}